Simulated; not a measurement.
{"formula": "YInTe2", "space_group": "P3m1", "property": "band gap", "method": {"name": "HSE06, without phonons or spin–orbit coupling, but for the values that name the coupling", "program": "dft", "known_error": "In our tests on 150 semiconductors to which it gave 1 to 4 eV, HSE06 missed the measured gap by 0.3 eV on average, and was up to about 1 eV too narrow in ionic ones."}, "notes": ["HSE06's band edges were sought on its k-mesh, at points where the ground state's bands lie at or near their edges, and where its own levels pointed to a narrower gap. So a place that symmetry doesn't fix is usually taken from those bands, and is only rough.", "The change that spin–orbit coupling makes to the gap is from HSE06 made self-consistent with it.", "In our tests on 16 gaps under 4 eV, HSE06 with the coupling was 0.2 eV narrower than measured on average, and it can be 1 eV narrower in an ionic crystal.", "Coordinates of k are in the reciprocal axes of the conventional cell."], "structure": {"cell": {"a": 4.362, "c": 9.037}, "sites": [["Y", "1a", 0, 0, 0], ["In", "1b", "1/3", "2/3", 0.4353], ["Te", "1b", "1/3", "2/3", 0.8174], ["Te", "1c", "2/3", "1/3", 0.211]], "relaxed_in": "r²SCAN+rVV10", "starting_structure": "a calculated one from the Alexandria database"}, "values": {"band_gap_eV": 1.02, "gap_type": "indirect", "valence_top_at": "near k = (0.03, 0.03, 0.5)", "conduction_bottom_at": "L", "least_direct_gap_eV": 2.1, "least_direct_gap_at": "near k = (0.11, 0, 0.48)", "band_gap_with_spin_orbit_eV": 0.83, "least_direct_gap_with_spin_orbit_eV": 1.9}, "ground_state": {"method": "r²SCAN+rVV10", "program": "dft", "energy_above_hull_meV_per_atom": 120, "band_gap_eV": 0.74, "band_gap_with_spin_orbit_eV": 0.57, "magnetic_order": "none"}, "notes_on_the_results": {"notes": ["The remaining notes are on the crystal's structure and ground state.", "Another structure of this formula, one built by analogy with a form of TlYTe₂, in space group R-3m, lies 102 meV per atom below the crystal."]}, "run_times": {"this_property": ["HSE06 single point with band energies, 2 runs (4 atoms): 11 s (36 k-points, bands at 4 k-points) and 34 s (108 k-points, bands at 5 k-points) on 16 vCPUs (Intel Xeon).", "HSE06+SOC single point with band energies (4 atoms, 36 k-points, bands at 4 k-points): 3.0 min on 16 vCPUs (Intel Xeon).", "Together these used 61 vCPU-minutes."]}}